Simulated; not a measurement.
{"defect": "interstitial Zn", "place": "1.6 Å into the amorphous Al₂O₃ from interface 2, amorphous InGaZnO₄ over amorphous Al₂O₃", "stack": "amorphous Al₂O₃ on amorphous InGaZnO₄", "series": ["interstitial Zn in a stack of amorphous Al₂O₃ on amorphous InGaZnO₄, by its depth at interface 2, amorphous InGaZnO₄ over amorphous Al₂O₃"], "model": "The clean cell has 270 atoms and is 11.0 × 11.0 Å in the plane. It repeats 14 Å of amorphous InGaZnO₄ and 11 Å of amorphous Al₂O₃, with no vacuum. The periodic stack has 14 Å of amorphous InGaZnO₄ and 11 Å of amorphous Al₂O₃, with two abrupt interfaces and no hydrogen. Both glasses were melted and quenched together, with walls to keep their cations from mixing, on the learned potential NEP89, and then annealed on the learned potential PET-MAD, while a restraint kept the layers from polarising along the normal. This one was chosen from 8 that r²SCAN relaxed, by their energies, gaps, built-in fields and odd coordinations. r²SCAN aged it by keeping whichever of 630 local disturbances lowered it, and relaxed its atoms and its period at a fixed area. The disorder of so small a cell leaves a built-in field of about 0.4 V/nm in the amorphous InGaZnO₄, in r²SCAN. It is one model of many possible local structures.", "method": "Plane-wave PAW DFT in our DFT code, with waves that fade out about a cutoff of 510 eV and end at 561, the one k-point (¼, ¼, ¼) and 0.01 eV of Gaussian smearing. The meta-GGA r²SCAN and the screened hybrid HSE06 each relaxed all the atoms, at a fixed lattice. The learned potential PET-MAD, which knows no charge, relaxed 82 starts near this site and proposed 32 forms. Rough neutral single points, and then the relaxed states' orbitals, suggested which charges could be stable with the Fermi level between about -0.1 and 4.2 eV on HSE06's scale below. No charge past ±4 was tried, nor past ±2 in a cell that differs from the clean one only by an O atom or an added H. r²SCAN relaxed the likeliest forms, and some that were built by rule, with the charge +2, +1 or 0. In each charge that it held, it also relaxed any new form among the lowest two that another learned potential found from those forms and 32 or more distortions. That search had two rounds, whose starts and forms are counted together, repeats included. The second had more and other distortions, and handed up to twice as many forms to r²SCAN. HSE06 relaxed the lowest of them and further starts, with the charge +2 or +1. Each charge's lowest state was then solved again, in every functional, with a free spin and a search for lower electronic states. A charge counts only if it stays at the defect. Its periodic images are removed by this study's own solution of Komsa and Pasquarello's model, with a Gaussian charge and a fitted dipole between layers of calculated permittivity, lined up at the far atoms. As a check, HSE06 relaxed each state again in a cell of twice the area, without that search. A layer's band edges are calculated apart, in the same functional on a k-mesh, and lined up by the potential at its inner atoms. They are the bulk material's, and lack a thin layer's confinement, though a monolayer's are those of the lone sheet. A crystal's have r²SCAN's shift from spin–orbit coupling, which nothing else has, and a glass's lie in the tails of its bands. No energy has vibrations or temperature.", "known_errors": "Against 10 measured levels of dangling bonds at Si and SiC under SiO₂, HSE06 was 0.58 eV off on average (28% of the gap). That failed our check, as it did no better between like cases than predicting no change. On Si its +1/0 levels were on average 0.31 eV too low (28%), and its 0/−1 levels 0.13 eV too high (12%). On SiC those of a C adatom over a second-layer C, which may not be the measured centre, were 2.01 eV too high (62%). Against 46 measured levels of main-group defects in bulk crystals, placed in the middle of such stacks' channels, HSE06 gave a value for 43, and was 0.13 eV off on average (7% of the gap). That missed our marks, but beat predicting no change between like cases. Against 24 measured levels of transition metals placed likewise, HSE06 was 0.18 eV off on average (13% of the gap). That passed our check. Against 9 measured levels in insulators, which are less surely assigned, HSE06 gave a value for 7, and was 0.54 eV off on average (8% of the insulator's calculated gap), mostly too low. That missed our marks, but beat predicting no change between like cases. Against 36 measured valence offsets at insulators, HSE06 was 0.73 eV off on average (36% of their size), mostly too low. That missed our marks, but beat predicting no change between like cases. HSE06's isotropic hyperfine couplings were a median of 22% from 9 measured ones. That missed our marks, but beat predicting no change between like cases. This stack's HSE06 barrier for holes from amorphous InGaZnO₄ into amorphous Al₂O₃, as a mean over its interfaces, is 1.21 eV (127%) under one laboratory's measurement, and has the opposite sign, so which side's band edge is the higher is probably wrong here. A 4×4 k-mesh moved r²SCAN's formation energies of seven defects by up to 0.03 eV (about 1%) in a stack on Si that is 12 Å wide, and a Si vacancy's by 0.18 eV (about 5%) in one of 11 Å. The search for forms had one round unless the method says two, and it can miss a lower one, above all in a glass. After one round, a harder search put some charge over 0.1 eV lower in r²SCAN in 18 of 70 random defects, by 0.55 eV on average (19% of those formation energies) and up to 1.3. After two, a third round did so in 8 of 50 others, by 0.47 eV on average (23% of those formation energies) and up to 1.0. A state with fewer than two unpaired electrons had our DFT code's light search for lower electronic states, and its standard one lowered none of 180 such states. In 139 defects, VASP's r²SCAN levels on the same structures differed by 0.02 eV on average (0.8% of the first layer's HSE06 gap).", "notes": ["In a cell of twice the area, charge +2 relaxed to other bonds, which is part of its change there.", "None of the other charges that were tried gave HSE06 a deep level in that range. This cell can't show a shallow level.", "The defect may have further levels in its own layer's wider gap, since a charge whose orbital lies in the bands of amorphous InGaZnO₄ can't be kept on it here.", "In HSE06 the valence band of amorphous Al₂O₃ reaches into the gap of amorphous InGaZnO₄, to 0.19 eV, so a level or a Fermi level under that lies in that band."], "conventions": "Edges, levels and orbitals count from each functional's own valence edge of amorphous InGaZnO₄, where that layer comes nearest to the defect. A formation energy has the Fermi level there, and exchanges atoms with hcp Zn. A solid element has its r²SCAN structure, a dense k-mesh, and no spin unless it's Cr, Mn, Fe, Co or Ni. A hybrid's energy for a metal is a doubtful zero, as the program often warned there of an unstable state, and its search lowered Co and Ni by 0.1 to 0.3 eV an atom. Atoms keep their numbers in the clean stack. The near atoms' places count from the defect's centre, with z across the layers. Each is at its periodic image nearest that, so a bond may cross the cell's edge. An IAO charge is an atom's charge in our DFT code's intrinsic atomic orbitals.", "band_edges_eV": {"HSE06": {"amorphous InGaZnO₄": {"valence": 0.0, "conduction": 2.62}, "amorphous Al₂O₃": {"valence": 0.19, "conduction": 5.63}}, "HISS": {"amorphous InGaZnO₄": {"valence": 0.0, "conduction": 3.55}, "amorphous Al₂O₃": {"valence": 0.12, "conduction": 6.63}}, "TASK": {"amorphous InGaZnO₄": {"valence": 0.0, "conduction": 2.47}, "amorphous Al₂O₃": {"valence": 0.09, "conduction": 6.2}}, "r²SCAN": {"amorphous InGaZnO₄": {"valence": 0.0, "conduction": 1.51}, "amorphous Al₂O₃": {"valence": 0.16, "conduction": 4.53}}}, "lowest held charges as the Fermi level rises through the gap of amorphous InGaZnO₄": {"HSE06": ["+2"], "HISS": ["+2"], "TASK": ["+2"], "r²SCAN": ["+2"]}, "charge_states": [{"charge": "+2", "formation_energy_eV": {"HSE06": -5.86, "HISS": -7.06, "r²SCAN": -4.25}, "in_HSE06": {"net_spin_moment_mu_B": 0, "atoms": [{"atom": "Zn271", "bonds_angstrom": {"O123": 1.982, "O118": 1.989, "O69": 2.068, "O209": 2.084}, "bond_angles_degrees": [90.8, 95.0, 98.9, 103.1, 121.3, 139.2], "iao_charge": 1.55}, {"atom": "In22", "bonds_angstrom": {"O231": 2.065, "O203": 2.068, "O64": 2.129, "O131": 2.139, "O77": 2.331}, "iao_charge": 1.24, "iao_charge_in_the_clean_stack": 1.23}, {"atom": "O65", "bonds_angstrom": {"Ga19": 1.823, "Zn46": 1.98, "In35": 2.296}, "bond_angles_degrees": [97.5, 119.1, 136.3], "iao_charge": -0.99, "iao_charge_in_the_clean_stack": -0.95}, {"atom": "In37", "bonds_angstrom": {"O203": 2.077, "O261": 2.097, "O242": 2.121, "O68": 2.204, "O218": 2.412}, "iao_charge": 1.2, "iao_charge_in_the_clean_stack": 1.18}, {"atom": "O100", "bonds_angstrom": {"Ga15": 1.807, "Zn45": 2.037, "Zn57": 2.06}, "bond_angles_degrees": [99.6, 105.0, 137.1], "iao_charge": -1.05, "iao_charge_in_the_clean_stack": -1.0}, {"atom": "In39", "bonds_angstrom": {"O102": 2.062, "O70": 2.095, "O218": 2.106, "O261": 2.215, "O117": 2.225}, "iao_charge": 1.24, "iao_charge_in_the_clean_stack": 1.25}, {"atom": "O72", "bonds_angstrom": {"Ga1": 1.846, "Ga2": 1.891, "In21": 2.359}, "bond_angles_degrees": [111.8, 115.1, 116.0], "iao_charge": -0.8, "iao_charge_in_the_clean_stack": -0.8}, {"atom": "Zn46", "bonds_angstrom": {"O114": 1.95, "O65": 1.98, "O77": 2.186, "O92": 2.224}, "bond_angles_degrees": [82.4, 104.0, 113.9, 115.0, 115.6, 121.6], "iao_charge": 1.55, "iao_charge_in_the_clean_stack": 1.54}], "new_bonds_angstrom": {"In21–O72": 2.36, "In37–O218": 2.41, "In39–O117": 2.23, "Zn46–O77": 2.19, "O69–Zn271": 2.07, "O118–Zn271": 1.99, "O123–Zn271": 1.98, "O209–Zn271": 2.08}, "broken_bonds_angstrom": {"In22–O65": 3.16, "In37–O100": 2.99, "In39–O72": 3.26, "Zn46–O136": 2.75, "O118–Al143": 2.83}, "largest_move_of_a_host_atom_angstrom": {"within 5 Å": 0.76, "beyond": 0.72}, "included_correction_for_periodic_images_eV": 0.25, "near_atoms_angstrom": {"Zn271": [0.0, 0.0, 0.0], "O123": [-0.77, 0.42, -1.78], "O118": [0.88, -1.75, 0.36], "O69": [-1.65, -0.57, 1.1], "O209": [0.13, 1.99, 0.61], "O73": [2.28, 0.66, -0.45], "Al166": [1.54, 2.22, -0.46], "In27": [-0.17, -1.96, 2.21], "Al191": [1.39, -2.35, -1.2], "O257": [1.08, -0.39, 2.85], "Al175": [0.26, -0.29, -3.09], "O269": [-2.2, -1.8, -1.39], "Al170": [-2.58, -1.84, 0.28], "O255": [1.67, -1.17, -2.49], "Al148": [-1.68, 2.62, 0.95], "O139": [0.9, 2.46, -2.05], "In32": [0.9, 1.74, 2.73], "Ga19": [2.98, -3.71, 4.1], "O92": [4.88, -3.9, 1.17], "O114": [4.93, 3.66, 1.85], "In35": [1.67, 4.11, 5.01], "O65": [2.87, -5.48, 3.66], "Zn46": [4.54, 5.42, 2.6], "Zn45": [-4.98, -2.93, 5.13], "O231": [3.48, 3.7, 5.89], "O131": [4.37, -3.87, 5.32], "Ga15": [-3.34, -5.47, 4.69], "O77": [-4.94, 4.82, 4.05], "O100": [-3.71, -4.28, 5.99], "Zn57": [-2.65, -3.02, 7.22], "In22": [4.91, 5.19, 6.05], "O68": [-1.72, 4.88, 8.35], "O203": [-4.77, 4.38, 7.41], "O64": [3.96, -4.84, 7.68], "In21": [-4.94, 2.45, 8.29], "O242": [-3.99, -3.29, 8.72], "Ga1": [-1.78, 3.38, 9.46], "In37": [-3.76, -5.4, 8.76], "O72": [-3.51, 3.14, 10.04], "O218": [-2.82, -4.79, 10.9], "Ga2": [-3.72, 2.2, 11.66], "O261": [-5.34, -5.4, 10.14], "O117": [-3.62, -4.72, -11.57], "O102": [-3.96, 3.61, -12.76], "O70": [5.21, -3.98, 12.3], "In39": [-4.37, 5.49, 12.13]}}, "change of HSE06's formation energy in a cell of twice the area, eV": 0.02, "higher_forms_without_the_electronic_search": {"HSE06": [{"eV_higher": 0.07, "net_spin_moment_mu_B": 0, "new_bonds_angstrom": {"In21–O72": 2.36, "In37–O218": 2.43, "In39–O117": 2.23, "O69–Zn271": 2.01, "O73–Zn271": 2.2, "O123–Zn271": 1.98, "O209–Zn271": 2.06}, "broken_bonds_angstrom": {"In22–O65": 3.18, "In37–O100": 2.95, "In39–O72": 3.25}}], "r²SCAN": [{"eV_higher": 0.06, "net_spin_moment_mu_B": 0, "new_bonds_angstrom": {"In37–O218": 2.45, "In39–O117": 2.24, "O69–Zn271": 2.01, "O73–Zn271": 2.19, "O123–Zn271": 1.98, "O209–Zn271": 2.07}, "broken_bonds_angstrom": {"In22–O65": 3.11, "In37–O100": 2.8, "In39–O72": 3.21}}, {"eV_higher": 1.23, "net_spin_moment_mu_B": 0, "new_bonds_angstrom": {"In39–O117": 2.34, "O69–Zn271": 2.07, "O73–Al191": 2.0, "O73–Zn271": 1.97, "O86–Al185": 2.14, "O108–Al166": 1.9, "O123–Zn271": 1.98, "O209–Zn271": 2.08}, "broken_bonds_angstrom": {"In39–O72": 3.12, "O73–Al166": 3.69}}]}}], "charges_tried_and_not_held": {"HSE06": {"+1": "an electron lay in the stack's own empty states, wholly or in part"}, "r²SCAN": {"+1": "an electron lay in the stack's own empty states, wholly or in part", "0": "an electron lay in the stack's own empty states, wholly or in part"}}, "agreement_of_the_functionals": {"formation_energies_of_one_sign": "1 of 1"}, "run_times": ["r²SCAN relaxation in our DFT code (270 atoms): 71 s on 16 vCPUs (AMD EPYC).", "search of the defect's forms with the learned potential PET-MAD, 2 runs (271 atoms): 373 to 398 s each on 16 vCPUs (AMD EPYC, Intel Xeon).", "r²SCAN single point with a search for lower states in our DFT code (270 atoms): 135 s on 16 vCPUs (AMD EPYC).", "r²SCAN rough single points on the proposed forms in our DFT code, 8 runs (271 atoms): 148 to 165 s each on 16 vCPUs (AMD EPYC 9755, Intel Xeon 6975P-C).", "r²SCAN relaxation in our DFT code, 10 runs (270 to 271 atoms): 13 to 33 s each on one H100.", "relaxations with a learned potential, and not DFT, 2 runs (271 atoms): 11 to 21 s each on one shared H100.", "r²SCAN single point with a search for lower states in our DFT code (271 atoms): 15 s on one H100.", "HSE06 relaxation in our DFT code (270 atoms): 19 s on one H200.", "HSE06 single point with a search for lower states in our DFT code (270 atoms): 35 s on one H200.", "HSE06 relaxation in our DFT code, 4 runs (271 to 541 atoms): 19 to 52 s each on one H100.", "HSE06 single point with a search for lower states in our DFT code (271 atoms): 38 s on one H100.", "HISS single point with a search for lower states in our DFT code, 2 runs (270 to 271 atoms): 51 to 63 s each on one H100.", "TASK single point with a search for lower states in our DFT code (271 atoms): 21 s on one H100.", "TASK single point with a search for lower states in our DFT code (270 atoms): 129 s on 16 vCPUs (AMD EPYC).", "HSE06 relaxation in our DFT code (540 atoms): 555 s on 60 vCPUs (Intel Xeon)."]}